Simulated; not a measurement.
{"formula": "Tl3TiF6", "space_group": "Immm", "property": "a calculation that gave no result", "of": {"calculation": "magnetocrystalline anisotropy", "settings": {"functional": "r2SCAN", "self-consistent": true}}, "method": {"name": "magnetocrystalline anisotropy, for the crystal as relaxed in r²SCAN+U (U = 1.4 eV on Ti)", "program": "dft"}, "notes": ["The remaining notes are on the crystal's structure and ground state.", "In our tests on five chlorides and bromides, the gap in r²SCAN with a U was up to 1.5 eV too narrow. We have tested no fluoride, whose gap may be several eV too narrow.", "With spin–orbit coupling a gap in r²SCAN+U is usually too narrow, so it needn't be nearer the real one than the gap without.", "r²SCAN+U can choose the wrong magnetic order, or give one to a crystal that really has none.", "A U can give moments to a compound with one d electron that really has none, as it does the metal SrVO₃, and VO₂, whose ions really pair.", "With a U, an order of the d orbitals can distort a crystal far more than it really does."], "caution": "The crystal's structure or ground state is in some doubt; see the notes after the results.", "structure": {"cell": {"a": 5.97, "b": 7.056, "c": 9.308}, "sites": [["Tl", "2a", 0, 0, 0], ["Tl", "4j", 0.5, 0, 0.2869], ["Ti", "2c", 0.5, 0.5, 0], ["F", "4i", 0, 0, 0.2856], ["F", "8n", 0.2518, 0.3158, 0]], "relaxed_in": "r²SCAN+U (U = 1.4 eV on Ti)", "starting_structure": "a calculated one from the Materials Project"}, "ground_state": {"method": "r²SCAN+U", "program": "dft", "energy_above_hull_meV_per_atom": 51, "magnetic_order": "ferromagnetic", "kind_of_order_is_decided_in_this_method": false}, "notes_on_the_results": {"notes": ["The anisotropy is not settled, since with spin–orbit coupling it is left with under 0.1 eV of gap. The finest k-mesh has 75 points, with a smearing of 0.05 eV.", "The remaining notes are on the crystal's structure and ground state.", "The crystal's relaxation began in space group Fm-3m with 10 atoms in the primitive cell, and didn't keep that symmetry.", "Another structure of this formula, one from the Materials Project in space group Immm too but with its atoms arranged differently, lies 6 meV per atom below the crystal.", "The magnetic order is undecided, since the lowest states are too close to rank with confidence."]}, "run_times": {"this_calculation": ["r²SCAN single point with force-theorem magnetic anisotropy, stopped by an error (10 atoms, 48 k-points, spin-polarised): 14 s on 16 vCPUs (AMD EPYC).", "r²SCAN single point, 2 runs (10 atoms, spin-polarised): 19 s (48 k-points) and 22 s (75 k-points) on 4 vCPUs (AMD EPYC).", "pymatgen, Ewald sums of magnetic dipoles: 1 s on 4 vCPUs (Intel Xeon).", "r²SCAN+SOC single point, 2 runs (10 atoms, 75 k-points): 2.0 to 2.4 min each on 4 vCPUs (AMD EPYC).", "Together these used 24 vCPU-minutes."]}}